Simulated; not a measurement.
{"formula": "Ba7Sn(BO3)6", "space_group": "R-3", "property": "electric field gradients and quadrupole couplings", "method": {"name": "r²SCAN", "program": "dft", "known_error": "In our tests on 74 crystals, 83 quadrupole couplings of various elements lay typically 10% from the measured ones, and within 25% four times in five, though small ones can be far off."}, "notes": ["The gradients are for atoms at rest. Vzz is the tensor's principal value of largest size. A coupling is the size of eQVzz/h, for the isotope's tabulated quadrupole moment Q (Stone, IAEA, INDC(NDS)-0833, 2021). A site's number counts its element's sites in the structure's order.", "Spin–orbit coupling is left out, which can move the gradients at and beside Sn. In our tests it moved some heavy elements' by next to nothing, and Bi's in Bi₂Se₃ by over half.", "The remaining notes are on the crystal's structure and ground state.", "The gap in r²SCAN is typically 20 to 30% too narrow, by our tests."], "caution": "Some of these results are doubtful; see the notes after them.", "values": {"sites": {"Ba1": {"Vzz_1e21_V_per_m2": -10.4, "asymmetry": 0.0, "isotope": "137Ba", "quadrupole_coupling_size_MHz": 59.4, "highest_NQR_line_MHz": 29.7}, "Ba2": {"Vzz_1e21_V_per_m2": -13.8, "asymmetry": 0.83, "isotope": "137Ba", "quadrupole_coupling_size_MHz": 78.6, "highest_NQR_line_MHz": 43.6}, "Sn": {"Vzz_1e21_V_per_m2": 1.91, "asymmetry": 0.0}, "B": {"Vzz_1e21_V_per_m2": 2.57, "asymmetry": 0.38, "Vzz_axis": "at 90° to its shortest bond (to O)", "isotope": "11B", "quadrupole_coupling_size_MHz": 2.52, "highest_NQR_line_MHz": 1.29}, "O1": {"Vzz_1e21_V_per_m2": -5.83, "asymmetry": 0.49, "isotope": "17O", "quadrupole_coupling_size_MHz": 3.61, "highest_NQR_line_MHz": 1.04}, "O2": {"Vzz_1e21_V_per_m2": 8.14, "asymmetry": 0.61, "isotope": "17O", "quadrupole_coupling_size_MHz": 5.04, "highest_NQR_line_MHz": 1.42}, "O3": {"Vzz_1e21_V_per_m2": -6.35, "asymmetry": 0.61, "isotope": "17O", "quadrupole_coupling_size_MHz": 3.93, "highest_NQR_line_MHz": 1.11}}}, "structure": {"cell": {"a": 13.11, "c": 9.603}, "sites": [["Ba", "3a", 0, 0, 0], ["Ba", "18f", 0.0357, 0.4665, 0.3037], ["Sn", "3b", 0, 0, 0.5], ["B", "18f", 0.0571, 0.1913, 0.2518], ["O", "18f", 0.0067, 0.2537, 0.2021], ["O", "18f", 0.0315, 0.1494, 0.3907], ["O", "18f", 0.0383, 0.866, 0.1755]], "relaxed_in": "r²SCAN", "starting_structure": "a measured one from the Crystallography Open Database"}, "ground_state": {"method": "r²SCAN", "program": "dft", "energy_above_hull_meV_per_atom": 0, "magnetic_order": "none"}, "notes_on_the_results": {"notes": ["By Löwdin's projections, B's p orbital along the axis of Vzz holds 0.56 electrons, and the two across it 0.65 each on average. These counts move charge from anions to cations, so they compare only between sites with like neighbours, and to about 0.03 electron. In our tests an imbalance of under 0.2 electron followed the gradient poorly.", "Where the asymmetry is near 1, Vzz's sign and axis say little."]}, "run_times": {"this_property": ["r²SCAN single point with electric field gradients (32 atoms, 100 k-points): 9 s on 16 vCPUs (AMD EPYC).", "r²SCAN single point (32 atoms, 100 k-points): 14 s on 16 vCPUs (AMD EPYC).", "Together these used 6.1 vCPU-minutes."]}}